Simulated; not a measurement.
{"series": "A free film of tetragonal (P4₂/nmc) Hf0.5Zr0.5O2 with (110) faces, 6 layers of cations thick, at its crystal's own lattice, with n × (O replaced by 2 F) on each face of the cell", "what_changes": "the number n", "about": "These values are gathered from the members' own records, and the series may have further members that aren't given here. A pair of members is compared in the methods that have both. The methods disagree on it if two put it in opposite orders, each by more than any stated margin, and it's otherwise too close to tell if one is within that margin. Signs are counted likewise. A percentage is null where the mean size is within the margin. Agreement between methods doesn't show that they're right.", "quantities": [{"quantity": "the mean surface energy of its two faces, against free HF and H2O at 0 K, in J/m²", "methods_and_checks": ["Single points, in VASP unless another code is named, on r²SCAN+rVV10 structures that the learned potential PET-MAD searched, at 0 K with static nuclei. One-shot HSE06 is HSE06's energy and levels on r²SCAN+rVV10's orbitals, without self-consistency. It hasn't been checked against measurements. A search with twice the effort, from another seed, found a lower form, by over 0.02 J/m², in 3 of 34 films with an ending or moved ions that keep their phase. The largest gain was 0.09 J/m², or 8% of their mean surface energy. The records give the forms so found, but a film with no such start may have missed as much."], "members": [{"member": "n = 1", "note": "A film that we count as having left this phase is 0.67 J/m² lower in r²SCAN+rVV10. Any faces with which it leaves its phase are passed over, so its faces needn't be those that it has at other thicknesses. The bare film that its change counts from is only metastable, 0.64 J/m² over one that has left the phase, in r²SCAN+rVV10.", "r²SCAN+rVV10": 0.47, "r²SCAN": 0.255, "PBEsol": 0.326, "LDA": 0.411, "one-shot HSE06": 0.263, "HSE06": 0.259}, {"member": "n = 2", "note": "A film that we count as having left this phase is 0.22 J/m² lower in r²SCAN+rVV10. Any faces with which it leaves its phase are passed over, so its faces needn't be those that it has at other thicknesses. The bare film that its change counts from is only metastable, 0.64 J/m² over one that has left the phase, in r²SCAN+rVV10.", "r²SCAN+rVV10": -1.367, "r²SCAN": -1.516, "PBEsol": -1.253, "LDA": -1.408, "one-shot HSE06": -1.362, "HSE06": -1.364}], "agreement": {"margin": 0.02, "all methods": {"on_each_member's_sign": {"agree": 2, "disagree": 0}, "on_each_pair's_order": {"agree": 1, "disagree": 0}}, "r²SCAN against r²SCAN+rVV10": {"on_each_member's_sign": {"agree": 2, "disagree": 0}, "on_each_pair's_order": {"agree": 1, "disagree": 0}, "mean_difference": -0.182, "mean_absolute_difference_as_percent_of_the_mean_size": 19.8, "mean_absolute_difference_in_changes_between_members_as_percent_of_their_mean_size": 3.6}, "PBEsol against r²SCAN+rVV10": {"on_each_member's_sign": {"agree": 2, "disagree": 0}, "on_each_pair's_order": {"agree": 1, "disagree": 0}, "mean_difference": -0.015, "mean_absolute_difference_as_percent_of_the_mean_size": 14.0, "mean_absolute_difference_in_changes_between_members_as_percent_of_their_mean_size": 14.0}, "LDA against r²SCAN+rVV10": {"on_each_member's_sign": {"agree": 2, "disagree": 0}, "on_each_pair's_order": {"agree": 1, "disagree": 0}, "mean_difference": -0.05, "mean_absolute_difference_as_percent_of_the_mean_size": 5.4, "mean_absolute_difference_in_changes_between_members_as_percent_of_their_mean_size": 1.0}, "one-shot HSE06 against r²SCAN+rVV10": {"on_each_member's_sign": {"agree": 2, "disagree": 0}, "on_each_pair's_order": {"agree": 1, "disagree": 0}, "mean_difference": -0.101, "mean_absolute_difference_as_percent_of_the_mean_size": 11.5, "mean_absolute_difference_in_changes_between_members_as_percent_of_their_mean_size": 11.5}, "HSE06 against r²SCAN+rVV10": {"on_each_member's_sign": {"agree": 2, "disagree": 0}, "on_each_pair's_order": {"agree": 1, "disagree": 0}, "mean_difference": -0.104, "mean_absolute_difference_as_percent_of_the_mean_size": 11.6, "mean_absolute_difference_in_changes_between_members_as_percent_of_their_mean_size": 11.6}}}, {"quantity": "the film's energy over the compound's usual crystal, against free HF and H2O at 0 K, in meV per cation", "methods_and_checks": ["Single points, in VASP unless another code is named, on r²SCAN+rVV10 structures that the learned potential PET-MAD searched, at 0 K with static nuclei. One-shot HSE06 is HSE06's energy and levels on r²SCAN+rVV10's orbitals, without self-consistency. It hasn't been checked against measurements. A search with twice the effort, from another seed, found a lower form, by over 0.02 J/m², in 3 of 34 films with an ending or moved ions that keep their phase. The largest gain was 0.09 J/m², or 8% of their mean surface energy. The records give the forms so found, but a film with no such start may have missed as much."], "members": [{"member": "n = 1", "note": "A film that we count as having left this phase is 0.67 J/m² lower in r²SCAN+rVV10. Any faces with which it leaves its phase are passed over, so its faces needn't be those that it has at other thicknesses. The bare film that its change counts from is only metastable, 0.64 J/m² over one that has left the phase, in r²SCAN+rVV10.", "r²SCAN+rVV10": 223.1, "r²SCAN": 183.7, "PBEsol": 195.6, "LDA": 196.9, "one-shot HSE06": 197.6, "HSE06": 195.5}, {"member": "n = 2", "note": "A film that we count as having left this phase is 0.22 J/m² lower in r²SCAN+rVV10. Any faces with which it leaves its phase are passed over, so its faces needn't be those that it has at other thicknesses. The bare film that its change counts from is only metastable, 0.64 J/m² over one that has left the phase, in r²SCAN+rVV10.", "r²SCAN+rVV10": -278.0, "r²SCAN": -299.4, "PBEsol": -235.2, "LDA": -299.3, "one-shot HSE06": -245.7, "HSE06": -247.2}], "agreement": {"margin": 3.0, "all methods": {"on_each_member's_sign": {"agree": 2, "disagree": 0}, "on_each_pair's_order": {"agree": 1, "disagree": 0}}, "r²SCAN against r²SCAN+rVV10": {"on_each_member's_sign": {"agree": 2, "disagree": 0}, "on_each_pair's_order": {"agree": 1, "disagree": 0}, "mean_difference": -30.4, "mean_absolute_difference_as_percent_of_the_mean_size": 12.1, "mean_absolute_difference_in_changes_between_members_as_percent_of_their_mean_size": 3.6}, "PBEsol against r²SCAN+rVV10": {"on_each_member's_sign": {"agree": 2, "disagree": 0}, "on_each_pair's_order": {"agree": 1, "disagree": 0}, "mean_difference": 7.65, "mean_absolute_difference_as_percent_of_the_mean_size": 14.0, "mean_absolute_difference_in_changes_between_members_as_percent_of_their_mean_size": 14.0}, "LDA against r²SCAN+rVV10": {"on_each_member's_sign": {"agree": 2, "disagree": 0}, "on_each_pair's_order": {"agree": 1, "disagree": 0}, "mean_difference": -23.8, "mean_absolute_difference_as_percent_of_the_mean_size": 9.5, "mean_absolute_difference_in_changes_between_members_as_percent_of_their_mean_size": 1.0}, "one-shot HSE06 against r²SCAN+rVV10": {"on_each_member's_sign": {"agree": 2, "disagree": 0}, "on_each_pair's_order": {"agree": 1, "disagree": 0}, "mean_difference": 3.4, "mean_absolute_difference_as_percent_of_the_mean_size": 11.5, "mean_absolute_difference_in_changes_between_members_as_percent_of_their_mean_size": 11.5}, "HSE06 against r²SCAN+rVV10": {"on_each_member's_sign": {"agree": 2, "disagree": 0}, "on_each_pair's_order": {"agree": 1, "disagree": 0}, "mean_difference": 1.6, "mean_absolute_difference_as_percent_of_the_mean_size": 11.7, "mean_absolute_difference_in_changes_between_members_as_percent_of_their_mean_size": 11.7}}}, {"quantity": "the film's gap, in eV", "methods_and_checks": ["Single points, in VASP unless another code is named, on r²SCAN+rVV10 structures that the learned potential PET-MAD searched, at 0 K with static nuclei. One-shot HSE06 is HSE06's energy and levels on r²SCAN+rVV10's orbitals, without self-consistency. The crystals' ionisation energies in HSE06, one-shot or self-consistent, against 9 from photoemission on oxides and GaN: 7% off on average (our mark is 10%), and 3 are too large in size; the changes between them are 71% off (mark 50%), and 24 of 27 go the right way. This missed our marks. A search with twice the effort, from another seed, found a lower form, by over 0.02 J/m², in 3 of 34 films with an ending or moved ions that keep their phase. The largest gain was 0.09 J/m², or 8% of their mean surface energy. The records give the forms so found, but a film with no such start may have missed as much. One-shot gaps are wider than self-consistent ones by 10% in TiO2, 32% in CeO2, and within 5% of them in our other compounds that had both."], "members": [{"member": "n = 1", "note": "A film that we count as having left this phase is 0.67 J/m² lower in r²SCAN+rVV10. Any faces with which it leaves its phase are passed over, so its faces needn't be those that it has at other thicknesses. The bare film that its change counts from is only metastable, 0.64 J/m² over one that has left the phase, in r²SCAN+rVV10.", "r²SCAN+rVV10": 4.32, "one-shot HSE06": 5.58, "HSE06": 5.46}, {"member": "n = 2", "note": "A film that we count as having left this phase is 0.22 J/m² lower in r²SCAN+rVV10. Any faces with which it leaves its phase are passed over, so its faces needn't be those that it has at other thicknesses. The bare film that its change counts from is only metastable, 0.64 J/m² over one that has left the phase, in r²SCAN+rVV10.", "r²SCAN+rVV10": 4.72, "one-shot HSE06": 6.0, "HSE06": 5.91}], "agreement": {"margin": 0.05, "all methods": {"on_each_member's_sign": {"agree": 2, "disagree": 0}, "on_each_pair's_order": {"agree": 1, "disagree": 0}}, "one-shot HSE06 against r²SCAN+rVV10": {"on_each_member's_sign": {"agree": 2, "disagree": 0}, "on_each_pair's_order": {"agree": 1, "disagree": 0}, "mean_difference": 1.27, "mean_absolute_difference_as_percent_of_the_mean_size": 28.1, "mean_absolute_difference_in_changes_between_members_as_percent_of_their_mean_size": 5.0}, "HSE06 against r²SCAN+rVV10": {"on_each_member's_sign": {"agree": 2, "disagree": 0}, "on_each_pair's_order": {"agree": 1, "disagree": 0}, "mean_difference": 1.17, "mean_absolute_difference_as_percent_of_the_mean_size": 25.8, "mean_absolute_difference_in_changes_between_members_as_percent_of_their_mean_size": 12.5}}}, {"quantity": "the crystal's ionisation energy through the film's faces, as their mean, in eV", "methods_and_checks": ["Single points, in VASP unless another code is named, on r²SCAN+rVV10 structures that the learned potential PET-MAD searched, at 0 K with static nuclei. One-shot HSE06 is HSE06's energy and levels on r²SCAN+rVV10's orbitals, without self-consistency. The crystals' ionisation energies in HSE06, one-shot or self-consistent, against 9 from photoemission on oxides and GaN: 7% off on average (our mark is 10%), and 3 are too large in size; the changes between them are 71% off (mark 50%), and 24 of 27 go the right way. This missed our marks. A search with twice the effort, from another seed, found a lower form, by over 0.02 J/m², in 3 of 34 films with an ending or moved ions that keep their phase. The largest gain was 0.09 J/m², or 8% of their mean surface energy. The records give the forms so found, but a film with no such start may have missed as much. One-shot gaps are wider than self-consistent ones by 10% in TiO2, 32% in CeO2, and within 5% of them in our other compounds that had both."], "members": [{"member": "n = 1", "note": "A film that we count as having left this phase is 0.67 J/m² lower in r²SCAN+rVV10. Any faces with which it leaves its phase are passed over, so its faces needn't be those that it has at other thicknesses. The bare film that its change counts from is only metastable, 0.64 J/m² over one that has left the phase, in r²SCAN+rVV10.", "r²SCAN+rVV10": 8.58, "one-shot HSE06": 9.29, "HSE06": 9.36}, {"member": "n = 2", "note": "A film that we count as having left this phase is 0.22 J/m² lower in r²SCAN+rVV10. Any faces with which it leaves its phase are passed over, so its faces needn't be those that it has at other thicknesses. The bare film that its change counts from is only metastable, 0.64 J/m² over one that has left the phase, in r²SCAN+rVV10.", "r²SCAN+rVV10": 8.32, "one-shot HSE06": 9.03, "HSE06": 9.09}], "agreement": {"margin": 0.05, "all methods": {"on_each_member's_sign": {"agree": 2, "disagree": 0}, "on_each_pair's_order": {"agree": 1, "disagree": 0}}, "one-shot HSE06 against r²SCAN+rVV10": {"on_each_member's_sign": {"agree": 2, "disagree": 0}, "on_each_pair's_order": {"agree": 1, "disagree": 0}, "mean_difference": 0.71, "mean_absolute_difference_as_percent_of_the_mean_size": 8.4, "mean_absolute_difference_in_changes_between_members_as_percent_of_their_mean_size": 0.0}, "HSE06 against r²SCAN+rVV10": {"on_each_member's_sign": {"agree": 2, "disagree": 0}, "on_each_pair's_order": {"agree": 1, "disagree": 0}, "mean_difference": 0.775, "mean_absolute_difference_as_percent_of_the_mean_size": 9.2, "mean_absolute_difference_in_changes_between_members_as_percent_of_their_mean_size": 3.8}}}, {"quantity": "the energy of the change from the bare film, against free HF and H2O at 0 K, in eV for each (O replaced by 2 F)", "methods_and_checks": ["Single points, in VASP unless another code is named, on r²SCAN+rVV10 structures that the learned potential PET-MAD searched, at 0 K with static nuclei. One-shot HSE06 is HSE06's energy and levels on r²SCAN+rVV10's orbitals, without self-consistency. It hasn't been checked against measurements. A search with twice the effort, from another seed, found a lower form, by over 0.02 J/m², in 3 of 34 films with an ending or moved ions that keep their phase. The largest gain was 0.09 J/m², or 8% of their mean surface energy. The records give the forms so found, but a film with no such start may have missed as much."], "members": [{"member": "n = 1", "note": "A film that we count as having left this phase is 0.67 J/m² lower in r²SCAN+rVV10. Any faces with which it leaves its phase are passed over, so its faces needn't be those that it has at other thicknesses. The bare film that its change counts from is only metastable, 0.64 J/m² over one that has left the phase, in r²SCAN+rVV10.", "r²SCAN+rVV10": -2.819, "r²SCAN": -2.725, "PBEsol": -2.515, "LDA": -2.909, "one-shot HSE06": -2.537, "HSE06": -2.54}, {"member": "n = 2", "note": "A film that we count as having left this phase is 0.22 J/m² lower in r²SCAN+rVV10. Any faces with which it leaves its phase are passed over, so its faces needn't be those that it has at other thicknesses. The bare film that its change counts from is only metastable, 0.64 J/m² over one that has left the phase, in r²SCAN+rVV10.", "r²SCAN+rVV10": -2.913, "r²SCAN": -2.812, "PBEsol": -2.55, "LDA": -2.943, "one-shot HSE06": -2.599, "HSE06": -2.598}], "agreement": {"margin": 0.03, "all methods": {"on_each_member's_sign": {"agree": 2, "disagree": 0}, "on_each_pair's_order": {"agree": 1, "disagree": 0}}, "r²SCAN against r²SCAN+rVV10": {"on_each_member's_sign": {"agree": 2, "disagree": 0}, "on_each_pair's_order": {"agree": 1, "disagree": 0}, "mean_difference": 0.0975, "mean_absolute_difference_as_percent_of_the_mean_size": 3.4, "mean_absolute_difference_in_changes_between_members_as_percent_of_their_mean_size": 7.4}, "PBEsol against r²SCAN+rVV10": {"on_each_member's_sign": {"agree": 2, "disagree": 0}, "on_each_pair's_order": {"agree": 1, "disagree": 0}, "mean_difference": 0.333, "mean_absolute_difference_as_percent_of_the_mean_size": 11.6, "mean_absolute_difference_in_changes_between_members_as_percent_of_their_mean_size": 62.8}, "LDA against r²SCAN+rVV10": {"on_each_member's_sign": {"agree": 2, "disagree": 0}, "on_each_pair's_order": {"agree": 1, "disagree": 0}, "mean_difference": -0.06, "mean_absolute_difference_as_percent_of_the_mean_size": 2.1, "mean_absolute_difference_in_changes_between_members_as_percent_of_their_mean_size": 63.8}, "one-shot HSE06 against r²SCAN+rVV10": {"on_each_member's_sign": {"agree": 2, "disagree": 0}, "on_each_pair's_order": {"agree": 1, "disagree": 0}, "mean_difference": 0.298, "mean_absolute_difference_as_percent_of_the_mean_size": 10.4, "mean_absolute_difference_in_changes_between_members_as_percent_of_their_mean_size": 34.0}, "HSE06 against r²SCAN+rVV10": {"on_each_member's_sign": {"agree": 2, "disagree": 0}, "on_each_pair's_order": {"agree": 1, "disagree": 0}, "mean_difference": 0.297, "mean_absolute_difference_as_percent_of_the_mean_size": 10.4, "mean_absolute_difference_in_changes_between_members_as_percent_of_their_mean_size": 38.3}}}, {"quantity": "the mean surface stress, in N/m", "methods_and_checks": ["Single points, in VASP unless another code is named, on r²SCAN+rVV10 structures that the learned potential PET-MAD searched, at 0 K with static nuclei. One-shot HSE06 is HSE06's energy and levels on r²SCAN+rVV10's orbitals, without self-consistency. It hasn't been checked against measurements. A search with twice the effort, from another seed, found a lower form, by over 0.02 J/m², in 3 of 34 films with an ending or moved ions that keep their phase. The largest gain was 0.09 J/m², or 8% of their mean surface energy. The records give the forms so found, but a film with no such start may have missed as much."], "members": [{"member": "n = 1", "note": "A film that we count as having left this phase is 0.67 J/m² lower in r²SCAN+rVV10. Any faces with which it leaves its phase are passed over, so its faces needn't be those that it has at other thicknesses. The bare film that its change counts from is only metastable, 0.64 J/m² over one that has left the phase, in r²SCAN+rVV10.", "r²SCAN+rVV10": 1.71}, {"member": "n = 2", "note": "A film that we count as having left this phase is 0.22 J/m² lower in r²SCAN+rVV10. Any faces with which it leaves its phase are passed over, so its faces needn't be those that it has at other thicknesses. The bare film that its change counts from is only metastable, 0.64 J/m² over one that has left the phase, in r²SCAN+rVV10.", "r²SCAN+rVV10": -0.46}]}]}